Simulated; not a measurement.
{"title": "Selective deposition: MoO₂Cl₂ [dichlorodioxomolybdenum] on a layer of the inhibitor EtSH [ethanethiol] on amorphous Al₂O₃ with 7.2 OH per nm²", "layer": {"each_molecule_binds_by": "EtSH + OH* → C₂H₅S* + H₂O", "molecules_in_the_full_cell": 5, "molecules_per_nm2": 4.5, "note": "The layer is taken as given here, whether or not it would form and last at a process's temperature."}, "notation": "A star marks what is bound to the surface, and an inhibitor's group is written as its formula in square brackets.", "series": [{"series": "Selective deposition: MoO₂Cl₂ [dichlorodioxomolybdenum] on a layer of EtSH [ethanethiol] on each surface", "what_changes": "the surface"}, {"series": "Selective deposition: each precursor on a layer of EtSH [ethanethiol] on amorphous Al₂O₃ with 7.2 OH per nm²", "what_changes": "the precursor"}, {"series": "Selective deposition: MoO₂Cl₂ [dichlorodioxomolybdenum] on a layer of each inhibitor on amorphous Al₂O₃ with 7.2 OH per nm²", "what_changes": "the inhibitor"}], "method": {"slab": "The slab was cut from a glass that the learned potential PET-MAD-S 1.6 quenched from the melt, and that r²SCAN+rVV10 relaxed to zero stress. Its lower part is held, and carries three split water molecules. That potential placed the water, and annealed the slab, and r²SCAN+rVV10 then chose among several forms. Learned potentials proposed the layer's packing. For this record DFT relaxed all but the 52 held atoms of the slab's 141 (Al₃₆C₁₀H₃₄S₅O₅₆), in a periodic cell of 10.36 by 10.70 Å at 90° (1.11 nm²) that is 27.5 Å high. Those atoms and that height are the full layer's.", "dft": "Plane-wave PAW DFT, with a cutoff of 540 eV (around which the plane waves fade out), the Γ point alone, Gaussian smearing of 0.01 eV and a dipole correction. Each gas is one molecule in a box, at the same cutoff. Structures were converged on r²SCAN+rVV10's own forces, to 0.05 eV/Å, or at worst 0.1, unless a doubt says otherwise, by our optimiser, in which a learned potential only chooses the next point. Each energy is then a single point with a search for lower electronic states, magnetic ones included. The values in HSE06-D3(BJ), optB88-vdW, rev-vdW-DF2 and ωB97M-V are such single points on r²SCAN+rVV10's structures, and not those methods' own minima or saddles.", "search": "The structures were proposed by the potential PET-MAD (PET-MAD-S 1.6, learned from r²SCAN without spin), with D3(BJ) added. For binding, the whole precursor was dropped on the layer from up to 32 starts, and the lowest were briefly annealed with the layer. A reaction's own start counts as bound too, unless the potential's way in to it has a hump that would hinder it. A lower start behind such a hump is noted, or listed as a reaction if it binds by over 1.8 eV. Each search's energies count from the lowest, in DFT, of a few forms of the layer alone, among them any lower one that it had itself made. These reactions were searched, unless a note says otherwise: up to three sorts with the face itself, at the roomiest places that the layer leaves, and the likeliest of a few sorts of attack on the inhibitor. For each, the precursor was lowered into the layer from up to 32 starts, held with its bonds half made, and annealed. The lowest structures were climbed to saddles, or scanned along those bonds. Where the top was low, the precursor was also drawn back out by stages, to look for a higher point on its way in. DFT then converged the best path's top and its products, but didn't follow the path between them. A saddle has a negative curvature in DFT along the reacting bonds, and may have soft unstable motions besides. Where none was reached, the top is a structure that springs held, without the springs' energy, which can lie above or below the true saddle. Where the way in has a top too, the values are for the one whose free energy at 500 K is estimated to be higher, and each rate takes whichever is higher by its own method and temperature. A second learned potential also annealed some of the best structures, and its structure is used where DFT found that clearly lower. Where that had lowered a saddle much, its products were also relaxed from there, and are given if they're clearly lower. A lower pose or path, or another reaction altogether, may exist.", "states": "All of these are r²SCAN+rVV10's, unless a key names another method. An atom's number is its place in the cell, and a bonded neighbour is any atom within about 1.3 times the sum of the covalent radii, which at a saddle can be a mere contact. Energies count from the surface before the step, with any arriving gas far away. A slab's gap and edges are those of the whole thin slab at its k-points, surface states and underside included, so they aren't the material's own. The dipole is the whole cell's, and is positive where its positive end is on top. The room above a site is the mean distance to the inhibitors' nearest heavy atom from points 1.5, 3 and 4.5 Å above it, each counted up to 6 Å. Positions are those of the precursor and the atoms that hold it, with the vacuum along +z.", "rates": "Rates are by transition-state theory, from each named method's energies on r²SCAN+rVV10's structures, with a value for each temperature. The spread is the range of the methods' logarithms. rev-vdW-DF2 and optB88-vdW are close kin, so their agreement shows little. Gases are ideal, with their translation, rigid rotation, symmetry number and spin. Calculated vibrations are r²SCAN+rVV10's harmonic ones, of the whole molecule and of the surface's light atoms that it engages. A small imaginary one counts as real, and any under 50 cm⁻¹ is raised to that. Estimated vibrations come from a rule of ours, which turns a gas's rigid motions into soft vibrations and is fitted to calculated ones, so their prefactors are only typical ones. On 919 calculated states, most of them outside that fit, it misses the free energy's thermal part by 12% on average (about 13-fold in a rate at 280 °C), and by far more with bulky ligands, so it's shifted to match a like calculated state where there is one. Every site is taken to cover 0.2 nm², to match the calculated one, to ignore its neighbours and to trap each molecule that strikes it while it's empty. Desorption follows from that by detailed balance. “At once” marks a constant over kT/h, about 10¹³ s⁻¹, where this theory fails and no spread is given. A reaction's rate is how fast an unreacted site is converted for good, if that were its only reaction. A product can fall back until its by-product leaves, or until a further step uses it up, which is assumed to take a second. Only the time that a site spends unreacted is counted, so a rate can exceed that step's. The rate includes the wait for a molecule, so it can't exceed the collisions, and methods that all reach that limit may still differ on the barrier. Tunnelling, other conformers and a weakly bound molecule's free gliding are left out, so the spread isn't the whole error. These are single steps on an ideal face, and not rates of growth."}, "known_errors": ["This method's transition states missed our check against measurements: r²SCAN+rVV10 put 18 of 19, mostly of small molecules on silicon and metals, lower against the gas than experiments do, and was off by 0.38 eV on average (76% of their mean size, or 3.7 decades in a rate at 250 °C), and rev-vdW-DF2 by 0.30 eV (59%). A second check judged r²SCAN+rVV10's mean errors by pass marks that we fixed beforehand. Its measurements are mostly of small molecules, and its desorptions mostly of weakly bound ones, near 200 K. The 55 free-energy barriers to desorption from metals were 22% off, mostly too high, which passes, but is no better than guessing one value for all (rev-vdW-DF2 was 30% off, mostly too low, and misses). Without Au and Ag r²SCAN+rVV10's error is 32%, which would miss. The 31 on bare oxides and graphite were 18% off, which passes (rev-vdW-DF2 was 29% off, and misses). The 20 prefactors of desorption were 1.5 decades off, mostly too high, which only just passes, but is no better than guessing one value for all. The 16 free-energy barriers to a first reaction on metals were 26% off, mostly too low, which misses (rev-vdW-DF2 was 26% off, mostly too low, and misses). The 14 free-energy barriers to a layer's decomposition on metals were 51% off, mostly too high, which misses, and is no better than guessing one value for all (rev-vdW-DF2 was 50% off, and misses). The worst was four times too high, in a perfect layer that left its fragments no free site, and 3 more layers gave no value. The 10 chances that a precursor reacts at a collision were 4.2 decades off, too high in 8, which misses, and is no better than guessing one value for all (rev-vdW-DF2 was 4.0 decades off, too high in 8, and misses). About half of those references are our estimates from the dose that saturates a face, whereas the calculation is for its best site. The 12 chances that H₂ or CH₄ reacts at a collision with a metal were 1.6 decades off, too high in 12, which passes (rev-vdW-DF2 was 1.0 decades off, too high in 10, and passes). The 43 full layers' densities were 27% off, which misses. On metals the outcome was right for 42 of 43 molecules that react on heating, and 18 of 27 that leave whole, which misses. Another 5 of its slowest cases hadn't ended. No rate was checked for a precursor of Mo, Ru or Hf, on a native oxide, or for any precursor on a layer.", "The layer is one packing in a small periodic cell, on an ideal slab, and a missing molecule repeats in every cell. A real layer has a range of gaps, and boundaries and dirt, and can spread aside to make room. A co-reactant can also change it, as by hydrolysing a silane's remaining ligands. So these numbers don't say whether a real film grows. No barrier in a layer has been checked against a measurement.", "Forty cases on layers were searched again, from another seed and with twice the effort. In r²SCAN+rVV10, 76 bound states moved by 0.06 eV on average (5% of the binding), and three were lower by 0.2 to 0.9 eV. 126 reactions' tops moved by 0.15 eV (13% of their mean distance from the gas's level): 12 were lower by 0.2 to 1.3 eV, and 14 higher by 0.2 to 1.0. So the fastest rate at 250 °C moved over a hundredfold on 17 of 75 faces. Both searches share their potentials and their rules for sites, and can miss the same path.", "Outside the rates, energies are electronic ones, extrapolated to no smearing, with no zero-point, thermal or entropy terms and no spin–orbit coupling. They hold for this slab and coverage, and the slab's size wasn't varied for this case.", "These are calculated steps on ideal slabs, and no forecast of whether or where a film grows, even where the methods agree. A rule that we built on such steps called 22 of 50 published cases of selective deposition rightly (44%), where always saying “no selectivity” gets 25.", "The Al₂O₃ slab isn't in its lowest form. The values here count from the slab as it was prepared, unless they say otherwise."], "doubts": ["This is one patch of 1.1 nm² of one glass, whose sites differ from each other and from other patches'."], "on_the_full_layer": {"the_layer_alone": {"room_above_the_roomiest_site_Å": 2.7, "gap_eV": {"r²SCAN+rVV10": 3.06, "HSE06-D3(BJ)": 3.78}, "band_edges_from_the_vacuum_eV": {"r²SCAN+rVV10": {"highest_filled": -5.41, "lowest_empty": -2.35}, "HSE06-D3(BJ)": {"highest_filled": -5.93, "lowest_empty": -2.15}}, "dipole_e_Å": -0.42}, "binding": {"value": {"quantity": "adsorption energy of the whole precursor, which is negative where it binds", "eV": {"r²SCAN+rVV10": -1.0, "HSE06-D3(BJ)": -1.14, "optB88-vdW": -1.01, "rev-vdW-DF2": -0.83}, "agreement": "The slab's 4 methods with dispersion agree on the sign, and span 0.31 eV, or 31% of r²SCAN+rVV10's value."}, "held_by": "bonding of its Mo to an inhibitor's S and hydrogen bonding of its Cl to the face's H", "shortest_distances_Å": {"its Cl to the face's H": 2.09, "its Mo to an inhibitor's S": 2.78}, "height_of_its_Mo_above_the_undisturbed_layer's_highest_heavy_atom_Å": 0.3, "bader_charge_of_the_bound_molecule_e": -0.18}, "reactions": [{"sort": "exchange of its Cl with the face's O–H", "equation": "O–H* + MoO₂Cl₂ → O–MoO₂Cl* + HCl", "outcome": "DFT converged a saddle. On the way in between the inhibitors, the potential found no hump that lay above both its own top of the reaction and a level 1.1 eV under the gas.", "doubts": ["Some of these results are doubtful; see the notes after them."], "values": [{"quantity": "energy of the saddle, from the layer and the gas apart", "eV": {"r²SCAN+rVV10": 0.35, "HSE06-D3(BJ)": 0.28, "optB88-vdW": 0.47, "rev-vdW-DF2": 0.61}, "agreement": "The slab's 4 methods with dispersion agree on the sign, and span 0.33 eV, or 94% of r²SCAN+rVV10's value."}, {"quantity": "barrier, from the bound precursor to the saddle", "eV": {"r²SCAN+rVV10": 1.35, "HSE06-D3(BJ)": 1.42, "optB88-vdW": 1.48, "rev-vdW-DF2": 1.44}, "agreement": "The slab's 4 methods with dispersion span 0.13 eV, or 10% of r²SCAN+rVV10's value."}, {"quantity": "reaction energy with all the products on the surface, from the layer and the gas apart", "eV": {"r²SCAN+rVV10": -0.32, "HSE06-D3(BJ)": -0.49, "optB88-vdW": -0.26, "rev-vdW-DF2": -0.1}, "agreement": "The slab's 4 methods with dispersion agree on the sign, and span 0.39 eV, or 122% of r²SCAN+rVV10's value."}, {"quantity": "reaction energy with its last product in the gas, from the layer and the gas apart", "eV": {"r²SCAN+rVV10": 0.0, "HSE06-D3(BJ)": -0.16, "optB88-vdW": 0.1, "rev-vdW-DF2": 0.21}, "agreement": "The slab's 4 methods with dispersion disagree on the sign, and span 0.37 eV."}], "states": [{"state": "the reaction's top", "energy_eV": 0.35, "lengths_Å": {"H99–Cl146": 1.69, "Mo142–O98": 1.98, "O98–H99": 1.1, "Mo142–Cl146": 3.24}, "height_of_its_Mo_above_the_undisturbed_layer's_highest_heavy_atom_Å": -1.9, "other_changes_among_the_surface's_own_bonds": "O78–Al87 formed, and Al83–O98 parted", "bonded_neighbours_Å": {"O98": "H99 1.10, Al75 1.85, Mo142 1.98", "H99": "O98 1.10, Cl146 1.69", "Mo142": "O144 1.67, O143 1.79, O98 1.98, Cl145 2.29, S128 2.59", "Cl146": "H99 1.69"}, "bader_charges_e": {"O98": -1.33, "H99": 0.59, "Mo142": 2.52, "Cl146": -0.67}, "gap_eV": {"r²SCAN+rVV10": 0.86, "HSE06-D3(BJ)": 1.51}, "dipole_e_Å": -1.03}, {"state": "the products on the surface", "energy_eV": -0.32, "lengths_Å": {"H99–Cl146": 1.3, "Mo142–O98": 1.79, "O98–H99": 4.54, "Mo142–Cl146": 4.55}, "height_of_its_Mo_above_the_undisturbed_layer's_highest_heavy_atom_Å": -1.9, "other_changes_among_the_surface's_own_bonds": "O78–Al87 formed, and Al83–O98 parted", "bonded_neighbours_Å": {"O98": "Mo142 1.79, Al75 1.83", "H99": "Cl146 1.30", "Mo142": "O144 1.70, O98 1.79, O143 1.82, Cl145 2.32, S128 2.57", "Cl146": "H99 1.30"}, "bader_charges_e": {"O98": -1.17, "H99": 0.37, "Mo142": 2.57, "Cl146": -0.39}, "gap_eV": {"r²SCAN+rVV10": 1.31, "HSE06-D3(BJ)": 2.11}, "dipole_e_Å": -0.91}, {"state": "the surface without what leaves", "energy_eV": 0.0, "lengths_Å": {"Mo142–O98": 1.79}, "height_of_its_Mo_above_the_undisturbed_layer's_highest_heavy_atom_Å": -1.9, "other_changes_among_the_surface's_own_bonds": "O78–Al87 formed, and Al83–O98 parted", "bonded_neighbours_Å": {"O98": "Mo142 1.79, Al75 1.82", "Mo142": "O144 1.68, O98 1.79, O143 1.83, Cl145 2.32, S128 2.59"}, "bader_charges_e": {"O98": -1.18, "Mo142": 2.57}, "gap_eV": {"r²SCAN+rVV10": 1.41, "HSE06-D3(BJ)": 2.21}, "dipole_e_Å": -0.66}], "notes_on_the_results": {"doubts": ["Its saddle wasn't followed down to the reactants and the products."]}}, {"sort": "an attack at the S that anchors the inhibitor, with a ligand going to the face's Al", "equation": "[C₂H₅S]* + MoO₂Cl₂ → Cl* + [C₂H₅S]MoO₂Cl", "outcome": "DFT converged a saddle, which in the learned potential leads from the whole precursor to the products. On the way in between the inhibitors, the potential found no hump that lay above both its own top of the reaction and a level 1.1 eV under the gas.", "values": [{"quantity": "energy of the saddle, from the layer and the gas apart", "eV": {"r²SCAN+rVV10": -0.47, "HSE06-D3(BJ)": -0.61, "optB88-vdW": -0.5, "rev-vdW-DF2": -0.34}, "agreement": "The slab's 4 methods with dispersion agree on the sign, and span 0.27 eV, or 57% of r²SCAN+rVV10's value."}, {"quantity": "barrier, from the bound precursor to the saddle", "eV": {"r²SCAN+rVV10": 0.53, "HSE06-D3(BJ)": 0.52, "optB88-vdW": 0.51, "rev-vdW-DF2": 0.49}, "agreement": "The slab's 4 methods with dispersion span 0.04 eV, or 8% of r²SCAN+rVV10's value."}, {"quantity": "reaction energy with all the products on the surface, from the layer and the gas apart", "eV": {"r²SCAN+rVV10": -1.13, "HSE06-D3(BJ)": -1.28, "optB88-vdW": -1.05, "rev-vdW-DF2": -0.91}, "agreement": "The slab's 4 methods with dispersion agree on the sign, and span 0.37 eV, or 33% of r²SCAN+rVV10's value."}, {"quantity": "reaction energy with its last product in the gas, from the layer and the gas apart", "eV": {"r²SCAN+rVV10": -0.24, "HSE06-D3(BJ)": -0.18, "optB88-vdW": -0.1, "rev-vdW-DF2": -0.19}, "agreement": "The slab's 4 methods with dispersion agree on the sign, and span 0.14 eV, or 58% of r²SCAN+rVV10's value."}], "states": [{"state": "the reaction's top", "energy_eV": -0.47, "lengths_Å": {"Mo142–S128": 2.38, "Cl145–Al87": 2.34, "Mo142–Cl145": 2.65, "S128–Al87": 2.8}, "height_of_its_Mo_above_the_undisturbed_layer's_highest_heavy_atom_Å": -0.1, "bonded_neighbours_Å": {"Al87": "O88 1.74, O71 1.79, O81 1.84, Cl145 2.34, S128 2.80", "S128": "C127 1.83, Mo142 2.38, Al87 2.80", "Mo142": "O144 1.68, O143 1.71, Cl146 2.28, Cl145 2.65, S128 2.38", "Cl145": "Al87 2.34, Mo142 2.65"}, "bader_charges_e": {"Al87": 2.56, "S128": -0.51, "Mo142": 2.39, "Cl145": -0.74}, "gap_eV": {"r²SCAN+rVV10": 1.56, "HSE06-D3(BJ)": 2.41}, "dipole_e_Å": -0.59}, {"state": "the products on the surface", "energy_eV": -1.13, "lengths_Å": {"Mo142–S128": 2.31, "Cl145–Al87": 2.23, "Mo142–Cl145": 2.89, "S128–Al87": 4.78}, "height_of_its_Mo_above_the_undisturbed_layer's_highest_heavy_atom_Å": -0.3, "other_changes_among_the_surface's_own_bonds": "O78–Al87 formed", "bonded_neighbours_Å": {"Al87": "O71 1.81, O88 1.81, O81 1.84, O78 2.18, Cl145 2.23", "S128": "C127 1.84, Mo142 2.31", "Mo142": "O144 1.68, O143 1.71, Cl146 2.28, Cl145 2.89, S128 2.31", "Cl145": "Al87 2.23, Mo142 2.89"}, "bader_charges_e": {"Al87": 2.58, "S128": -0.36, "Mo142": 2.38, "Cl145": -0.8}, "gap_eV": {"r²SCAN+rVV10": 1.62, "HSE06-D3(BJ)": 2.5}, "dipole_e_Å": -0.64}, {"state": "the surface without what leaves", "energy_eV": -0.24, "lengths_Å": {"Cl145–Al87": 2.14}, "bonded_neighbours_Å": {"Al87": "O88 1.74, O71 1.79, O81 1.81, Cl145 2.14", "Cl145": "Al87 2.14"}, "bader_charges_e": {"Al87": 2.56, "Cl145": -0.84}, "gap_eV": {"r²SCAN+rVV10": 3.01, "HSE06-D3(BJ)": 3.74}, "dipole_e_Å": -0.4}], "positions_Å": {"the reaction's top": "O71 8.48 6.63 15.86; O81 6.10 4.82 15.01; Al87 7.54 5.12 16.11; O88 8.64 3.94 15.45; C127 3.75 4.73 17.80; S128 5.51 5.15 18.03; Mo142 6.48 3.71 19.66; O143 6.84 2.19 18.97; O144 5.05 3.47 20.52; Cl145 8.38 4.94 18.29; Cl146 7.90 4.22 21.38"}}], "rates": {"celsius": [250, 400, 550], "gas_pressure_Pa": 10, "log10_collisions_with_a_site_per_second": [4.2, 4.2, 4.1], "the_whole_molecule": {"vibrations": "estimated", "entropy_of_adsorption_J_per_mol_K_at_400_C_and_1_bar": -208, "desorption": {"log10_prefactor_per_second_at_400_C": 18.8, "arrhenius_activation_energy_eV_at_400_C": {"r²SCAN+rVV10": 0.91, "optB88-vdW": 0.92, "HSE06-D3(BJ)": 1.05}, "log10_rate_constant_per_second": {"r²SCAN+rVV10": [10.0, 12.0, 13.2], "rev-vdW-DF2": [11.7, "at once", "at once"], "optB88-vdW": [9.9, 11.9, 13.2], "HSE06-D3(BJ)": [8.7, 11.0, 12.4], "spread": [3.0, null, null]}}, "log10_share_of_sites_taken_if_it_did_not_react": {"r²SCAN+rVV10": [-5.8, -7.8, -9.1], "rev-vdW-DF2": [-7.5, -9.2, -10.2], "optB88-vdW": [-5.7, -7.7, -9.0], "HSE06-D3(BJ)": [-4.5, -6.8, -8.3], "spread": [3.0, 2.4, 1.9]}}, "reactions": [{"equation": "O–H* + MoO₂Cl₂ → O–MoO₂Cl* + HCl", "vibrations": "estimated", "over_its_transition_state_from_the_bound_molecule": {"log10_prefactor_per_second_at_400_C": 13.2, "log10_rate_constant_per_second": {"r²SCAN+rVV10": [0.2, 3.1, 4.9], "rev-vdW-DF2": [-0.7, 2.4, 4.4], "optB88-vdW": [-1.0, 2.1, 4.2], "HSE06-D3(BJ)": [-0.4, 2.6, 4.5], "spread": [1.2, 1.0, 0.7]}}, "log10_rate_per_site_per_second_if_it_were_the_only_reaction": {"r²SCAN+rVV10": [-5.6, -4.7, -4.2], "rev-vdW-DF2": [-8.2, -6.7, -5.8], "optB88-vdW": [-6.7, -5.6, -4.9], "HSE06-D3(BJ)": [-4.9, -4.2, -3.7], "spread": [3.3, 2.5, 2.1]}}, {"equation": "[C₂H₅S]* + MoO₂Cl₂ → Cl* + [C₂H₅S]MoO₂Cl, where the inhibitor's group is in square brackets", "vibrations": "calculated and estimated", "over_its_transition_state_from_the_bound_molecule": {"log10_prefactor_per_second_at_400_C": 13.2, "arrhenius_activation_energy_eV_at_400_C": {"r²SCAN+rVV10": 0.59, "rev-vdW-DF2": 0.54, "optB88-vdW": 0.57, "HSE06-D3(BJ)": 0.58}, "log10_rate_constant_per_second": {"r²SCAN+rVV10": [7.6, 8.8, 9.6], "rev-vdW-DF2": [8.0, 9.1, 9.9], "optB88-vdW": [7.8, 9.0, 9.8], "HSE06-D3(BJ)": [7.6, 8.9, 9.7], "spread": [0.4, 0.3, 0.3]}}, "log10_reverse_rate_constant_per_second": {"r²SCAN+rVV10": [6.4, 7.9, 8.9], "rev-vdW-DF2": [7.2, 8.5, 9.4], "optB88-vdW": [7.4, 8.7, 9.5], "HSE06-D3(BJ)": [6.3, 7.8, 8.8], "spread": [1.1, 0.9, 0.7]}, "desorption_of_its_by_product": {"log10_rate_constant_per_second": {"r²SCAN+rVV10": [12.4, "at once", "at once"], "rev-vdW-DF2": ["at once", "at once", "at once"], "optB88-vdW": [11.8, "at once", "at once"], "HSE06-D3(BJ)": [10.5, 12.7, "at once"]}}, "log10_chance_that_a_colliding_molecule_reacts_before_it_leaves": {"r²SCAN+rVV10": [-2.4, -3.2, -3.6], "rev-vdW-DF2": [-3.7, -4.2, -4.4], "optB88-vdW": [-2.1, -2.9, -3.4], "HSE06-D3(BJ)": [-1.1, -2.1, -2.7], "spread": [2.6, 2.1, 1.7]}, "log10_rate_per_site_per_second_if_it_were_the_only_reaction": {"r²SCAN+rVV10": [1.8, 1.0, 0.5], "rev-vdW-DF2": [0.5, 0.0, -0.3], "optB88-vdW": [2.1, 1.2, 0.7], "HSE06-D3(BJ)": [3.1, 2.0, 1.4], "spread": [2.6, 2.0, 1.7]}}]}}, "on_the_layer_with_one_molecule_missing": {"the_layer_alone": {"room_above_the_roomiest_site_Å": 4.5, "gap_eV": {"r²SCAN+rVV10": 3.43, "HSE06-D3(BJ)": 4.17}, "band_edges_from_the_vacuum_eV": {"r²SCAN+rVV10": {"highest_filled": -5.78, "lowest_empty": -2.35}, "HSE06-D3(BJ)": {"highest_filled": -6.32, "lowest_empty": -2.15}}, "dipole_e_Å": -0.42}, "binding": {"value": {"quantity": "adsorption energy of the whole precursor, which is negative where it binds", "eV": {"r²SCAN+rVV10": -1.18, "HSE06-D3(BJ)": -1.29, "optB88-vdW": -1.14, "rev-vdW-DF2": -0.98, "ωB97M-V": -1.16}, "agreement": "The slab's 5 methods with dispersion agree on the sign, and span 0.31 eV, or 26% of r²SCAN+rVV10's value."}, "held_by": "bonding of its Mo to the face's O, hydrogen bonding of its Cl to the face's H and hydrogen bonding of its O to the face's H", "shortest_distances_Å": {"its O to the face's H": 2.04, "its Cl to the face's H": 2.38, "its Mo to the face's O": 2.19}, "height_of_its_Mo_above_the_undisturbed_layer's_highest_heavy_atom_Å": 0.0, "bader_charge_of_the_bound_molecule_e": -0.13}, "reactions": [{"sort": "exchange of its Cl with the face's O–H", "equation": "O–H* + MoO₂Cl₂ → O–MoO₂Cl* + HCl", "outcome": "DFT converged a saddle, which in the learned potential leads from the whole precursor to the products. On the way in between the inhibitors, the potential found no hump that lay above both its own top of the reaction and a level 1.1 eV under the gas.", "values": [{"quantity": "energy of the saddle, from the layer and the gas apart", "eV": {"r²SCAN+rVV10": -0.58, "HSE06-D3(BJ)": -0.7, "optB88-vdW": -0.57, "rev-vdW-DF2": -0.42, "ωB97M-V": -0.45}, "agreement": "The slab's 5 methods with dispersion agree on the sign, and span 0.28 eV, or 48% of r²SCAN+rVV10's value."}, {"quantity": "barrier, from the bound precursor to the saddle", "eV": {"r²SCAN+rVV10": 0.59, "HSE06-D3(BJ)": 0.59, "optB88-vdW": 0.57, "rev-vdW-DF2": 0.56, "ωB97M-V": 0.71}, "agreement": "The slab's 5 methods with dispersion span 0.15 eV, or 25% of r²SCAN+rVV10's value."}, {"quantity": "reaction energy with all the products on the surface, from the layer and the gas apart", "eV": {"r²SCAN+rVV10": -0.81, "HSE06-D3(BJ)": -1.0, "optB88-vdW": -0.85, "rev-vdW-DF2": -0.66, "ωB97M-V": -0.8}, "agreement": "The slab's 5 methods with dispersion agree on the sign, and span 0.34 eV, or 42% of r²SCAN+rVV10's value."}, {"quantity": "reaction energy with its last product in the gas, from the layer and the gas apart", "eV": {"r²SCAN+rVV10": -0.53, "HSE06-D3(BJ)": -0.73, "optB88-vdW": -0.6, "rev-vdW-DF2": -0.48, "ωB97M-V": -0.56}, "agreement": "The slab's 5 methods with dispersion agree on the sign, and span 0.25 eV, or 47% of r²SCAN+rVV10's value."}], "states": [{"state": "the reaction's top", "energy_eV": -0.58, "lengths_Å": {"H102–Cl139": 1.52, "Mo136–O101": 1.93, "O101–H102": 1.23, "Mo136–Cl139": 3.08}, "height_of_its_Mo_above_the_undisturbed_layer's_highest_heavy_atom_Å": -0.1, "bonded_neighbours_Å": {"O101": "H102 1.23, Al75 1.78, Mo136 1.93", "H102": "O101 1.23, Cl139 1.52", "Mo136": "O137 1.68, O138 1.69, O101 1.93, Cl140 2.25", "Cl139": "H102 1.52"}, "bader_charges_e": {"O101": -1.34, "H102": 0.53, "Mo136": 2.57, "Cl139": -0.61}, "gap_eV": {"r²SCAN+rVV10": 2.09, "HSE06-D3(BJ)": 2.91}, "dipole_e_Å": -0.83}, {"state": "the products on the surface", "energy_eV": -0.81, "lengths_Å": {"H102–Cl139": 1.34, "Mo136–O101": 1.82, "O101–H102": 3.17, "Mo136–Cl139": 3.66}, "height_of_its_Mo_above_the_undisturbed_layer's_highest_heavy_atom_Å": -0.3, "bonded_neighbours_Å": {"O101": "Al75 1.74, Mo136 1.82", "H102": "Cl139 1.34", "Mo136": "O137 1.69, O138 1.70, O101 1.82, Cl140 2.27", "Cl139": "H102 1.34"}, "bader_charges_e": {"O101": -1.29, "H102": 0.41, "Mo136": 2.6, "Cl139": -0.45}, "gap_eV": {"r²SCAN+rVV10": 2.57, "HSE06-D3(BJ)": 3.41}, "dipole_e_Å": -0.96}, {"state": "the surface without what leaves", "energy_eV": -0.53, "lengths_Å": {"Mo136–O101": 1.82}, "height_of_its_Mo_above_the_undisturbed_layer's_highest_heavy_atom_Å": -0.3, "bonded_neighbours_Å": {"O101": "Al75 1.77, Mo136 1.82", "Mo136": "O137 1.69, O138 1.70, O101 1.82, Cl140 2.27"}, "bader_charges_e": {"O101": -1.27, "Mo136": 2.59}, "gap_eV": {"r²SCAN+rVV10": 2.42, "HSE06-D3(BJ)": 3.24}, "dipole_e_Å": -0.82}], "positions_Å": {"the reaction's top": "Al75 9.28 2.41 15.84; O101 10.22 2.56 17.35; H102 11.26 3.18 17.52; Mo136 9.81 2.39 19.24; O137 10.84 1.22 19.88; O138 8.27 1.69 19.23; Cl139 12.35 3.87 18.32; Cl140 9.72 4.08 20.73"}}, {"sort": "an attack at the S that anchors the inhibitor, with a ligand going to the face's Al", "equation": "[C₂H₅S]* + MoO₂Cl₂ → Cl* + [C₂H₅S]MoO₂Cl", "outcome": "DFT converged a saddle, which in the learned potential leads from the whole precursor to the products. On the way in between the inhibitors, the potential found no hump that lay above both its own top of the reaction and a level 1.1 eV under the gas.", "values": [{"quantity": "energy of the saddle, from the layer and the gas apart", "eV": {"r²SCAN+rVV10": -0.59, "HSE06-D3(BJ)": -0.7, "optB88-vdW": -0.63, "rev-vdW-DF2": -0.47, "ωB97M-V": -0.53}, "agreement": "The slab's 5 methods with dispersion agree on the sign, and span 0.23 eV, or 39% of r²SCAN+rVV10's value."}, {"quantity": "barrier, from the bound precursor to the saddle", "eV": {"r²SCAN+rVV10": 0.59, "HSE06-D3(BJ)": 0.59, "optB88-vdW": 0.51, "rev-vdW-DF2": 0.51, "ωB97M-V": 0.63}, "agreement": "The slab's 5 methods with dispersion span 0.12 eV, or 20% of r²SCAN+rVV10's value."}, {"quantity": "reaction energy with all the products on the surface, from the layer and the gas apart", "eV": {"r²SCAN+rVV10": -1.2, "HSE06-D3(BJ)": -1.29, "optB88-vdW": -1.18, "rev-vdW-DF2": -1.02, "ωB97M-V": -1.13}, "agreement": "The slab's 5 methods with dispersion agree on the sign, and span 0.27 eV, or 22% of r²SCAN+rVV10's value."}, {"quantity": "reaction energy with its last product in the gas, from the layer and the gas apart", "eV": {"r²SCAN+rVV10": -0.35, "HSE06-D3(BJ)": -0.29, "optB88-vdW": -0.24, "rev-vdW-DF2": -0.31, "ωB97M-V": -0.26}, "agreement": "The slab's 5 methods with dispersion agree on the sign, and span 0.11 eV, or 31% of r²SCAN+rVV10's value."}], "states": [{"state": "the reaction's top", "energy_eV": -0.59, "lengths_Å": {"Mo136–S122": 2.37, "Cl139–Al87": 2.32, "Mo136–Cl139": 2.69, "S122–Al87": 2.86}, "height_of_its_Mo_above_the_undisturbed_layer's_highest_heavy_atom_Å": 0.3, "bonded_neighbours_Å": {"Al87": "O88 1.74, O71 1.79, O81 1.84, Cl139 2.32, S122 2.86", "S122": "C121 1.83, Mo136 2.37, Al87 2.86", "Mo136": "O138 1.68, O137 1.70, Cl140 2.28, Cl139 2.69, S122 2.37", "Cl139": "Al87 2.32, Mo136 2.69"}, "bader_charges_e": {"Al87": 2.56, "S122": -0.5, "Mo136": 2.39, "Cl139": -0.76}, "gap_eV": {"r²SCAN+rVV10": 2.23, "HSE06-D3(BJ)": 3.07}, "dipole_e_Å": -0.62}, {"state": "the products on the surface", "energy_eV": -1.2, "lengths_Å": {"Mo136–S122": 2.3, "Cl139–Al87": 2.16, "Mo136–Cl139": 3.17, "S122–Al87": 4.78}, "height_of_its_Mo_above_the_undisturbed_layer's_highest_heavy_atom_Å": 0.3, "bonded_neighbours_Å": {"Al87": "O88 1.74, O71 1.79, O81 1.81, Cl139 2.16", "S122": "C121 1.84, Mo136 2.30", "Mo136": "O138 1.68, O137 1.71, Cl140 2.27, S122 2.30", "Cl139": "Al87 2.16"}, "bader_charges_e": {"Al87": 2.57, "S122": -0.35, "Mo136": 2.36, "Cl139": -0.82}, "gap_eV": {"r²SCAN+rVV10": 2.18, "HSE06-D3(BJ)": 2.99}, "dipole_e_Å": -0.46}, {"state": "the surface without what leaves", "energy_eV": -0.35, "lengths_Å": {"Cl139–Al87": 2.14}, "bonded_neighbours_Å": {"Al87": "O88 1.74, O71 1.79, O81 1.81, Cl139 2.14", "Cl139": "Al87 2.14"}, "bader_charges_e": {"Al87": 2.56, "Cl139": -0.85}, "gap_eV": {"r²SCAN+rVV10": 3.66, "HSE06-D3(BJ)": 4.41}, "dipole_e_Å": -0.45}]}], "rates": {"celsius": [250, 400, 550], "gas_pressure_Pa": 10, "log10_collisions_with_a_site_per_second": [4.2, 4.2, 4.1], "the_whole_molecule": {"vibrations": "estimated", "entropy_of_adsorption_J_per_mol_K_at_400_C_and_1_bar": -196, "desorption": {"log10_prefactor_per_second_at_400_C": 18.2, "arrhenius_activation_energy_eV_at_400_C": {"r²SCAN+rVV10": 1.17, "rev-vdW-DF2": 0.97, "optB88-vdW": 1.13, "HSE06-D3(BJ)": 1.28, "ωB97M-V": 1.15}, "log10_rate_constant_per_second": {"r²SCAN+rVV10": [6.9, 9.4, 11.0], "rev-vdW-DF2": [8.8, 10.9, 12.2], "optB88-vdW": [7.2, 9.7, 11.2], "HSE06-D3(BJ)": [5.9, 8.6, 10.4], "ωB97M-V": [7.1, 9.6, 11.1], "spread": [2.9, 2.3, 1.8]}}, "log10_share_of_sites_taken_if_it_did_not_react": {"r²SCAN+rVV10": [-2.7, -5.3, -6.9], "rev-vdW-DF2": [-4.6, -6.8, -8.1], "optB88-vdW": [-3.0, -5.5, -7.1], "HSE06-D3(BJ)": [-1.7, -4.5, -6.2], "ωB97M-V": [-2.9, -5.4, -7.0], "spread": [2.9, 2.3, 1.9]}}, "reactions": [{"equation": "O–H* + MoO₂Cl₂ → O–MoO₂Cl* + HCl", "vibrations": "calculated and estimated", "over_its_transition_state_from_the_bound_molecule": {"log10_prefactor_per_second_at_400_C": 13.2, "arrhenius_activation_energy_eV_at_400_C": {"r²SCAN+rVV10": 0.6, "rev-vdW-DF2": 0.57, "optB88-vdW": 0.57, "HSE06-D3(BJ)": 0.59, "ωB97M-V": 0.72}, "log10_rate_constant_per_second": {"r²SCAN+rVV10": [7.5, 8.7, 9.6], "rev-vdW-DF2": [7.8, 9.0, 9.8], "optB88-vdW": [7.7, 8.9, 9.7], "HSE06-D3(BJ)": [7.5, 8.8, 9.6], "ωB97M-V": [6.3, 7.9, 8.8], "spread": [1.5, 1.1, 1.0]}}, "log10_reverse_rate_constant_per_second": {"r²SCAN+rVV10": [10.6, 11.2, 11.5], "rev-vdW-DF2": [10.4, 11.1, 11.5], "optB88-vdW": [10.1, 10.8, 11.2], "HSE06-D3(BJ)": [9.9, 10.6, 11.1], "ωB97M-V": [9.3, 10.2, 10.8], "spread": [1.3, 1.0, 0.7]}, "desorption_of_its_by_product": "at once", "log10_chance_that_a_colliding_molecule_reacts_before_it_leaves": {"r²SCAN+rVV10": [-0.1, -0.8, -1.5], "rev-vdW-DF2": [-1.0, -1.9, -2.5], "optB88-vdW": [-0.1, -0.8, -1.5], "HSE06-D3(BJ)": [0.0, -0.2, -0.8], "ωB97M-V": [-0.8, -1.7, -2.3], "spread": [1.0, 1.7, 1.7]}, "log10_rate_per_site_per_second_if_it_were_the_only_reaction": {"r²SCAN+rVV10": [4.1, 3.4, 2.6], "rev-vdW-DF2": [3.2, 2.2, 1.7], "optB88-vdW": [4.1, 3.3, 2.6], "HSE06-D3(BJ)": [4.2, 3.9, 3.3], "ωB97M-V": [3.4, 2.4, 1.8], "spread": [1.0, 1.7, 1.6]}}, {"equation": "[C₂H₅S]* + MoO₂Cl₂ → Cl* + [C₂H₅S]MoO₂Cl, where the inhibitor's group is in square brackets", "vibrations": "calculated and estimated", "over_its_transition_state_from_the_bound_molecule": {"log10_prefactor_per_second_at_400_C": 12.5, "log10_rate_constant_per_second": {"r²SCAN+rVV10": [5.5, 7.1, 8.1], "rev-vdW-DF2": [6.3, 7.7, 8.5], "optB88-vdW": [6.3, 7.7, 8.6], "HSE06-D3(BJ)": [5.5, 7.1, 8.1], "ωB97M-V": [5.2, 6.8, 7.9], "spread": [1.1, 0.9, 0.7]}}, "log10_rate_per_site_per_second_if_it_were_the_only_reaction": {"r²SCAN+rVV10": [2.8, 1.8, 1.2], "rev-vdW-DF2": [1.7, 0.9, 0.4], "optB88-vdW": [3.2, 2.1, 1.4], "HSE06-D3(BJ)": [3.7, 2.6, 1.8], "ωB97M-V": [2.3, 1.4, 0.8], "spread": [2.0, 1.7, 1.4]}}]}}, "run_times": ["annealing of the layer with the learned potential PET-MAD and D3(BJ), 2 runs (135 to 141 atoms): 294 to 308 s each on 16 vCPUs (Intel Xeon).", "search for the precursor's poses on the layer with the learned potential PET-MAD and D3(BJ), 2 runs (140 to 146 atoms): 779 to 961 s each on 16 vCPUs (Intel Xeon).", "search for the precursor's reaction in the layer with the learned potential PET-MAD and D3(BJ), 4 runs (140 to 146 atoms): 2,298 to 3,197 s each on 16 vCPUs (Intel Xeon).", "r²SCAN+rVV10 relaxation of a molecule in the DFT code, with the learned potential PET-MAD choosing the steps, 4 runs (2 to 12 atoms): 15 to 40 s each on 8 vCPUs (AMD EPYC).", "r²SCAN+rVV10 single point of a molecule in the DFT code, with a search for lower electronic states, 4 runs (2 to 12 atoms): 16 to 47 s each on 8 vCPUs (AMD EPYC).", "r²SCAN+rVV10 relaxation, with the learned potential PET-MAD choosing the steps, 22 runs (128 to 146 atoms): 25 to 378 s each on 16 vCPUs (AMD EPYC, Intel Xeon).", "anneals by molecular dynamics, and relaxations with a learned potential, and not DFT, 6 runs (140 to 146 atoms): 128 to 165 s each on one shared H100.", "r²SCAN+rVV10 single point, with a search for lower electronic states, 16 runs (128 to 146 atoms): 45 to 316 s each on 16 vCPUs (AMD EPYC, Intel Xeon).", "r²SCAN+rVV10 search for a saddle in the DFT code, with the learned potential PET-MAD choosing the steps, 7 runs (140 to 146 atoms): 63 to 144 s each on 16 vCPUs (AMD EPYC, Intel Xeon).", "rev-vdW-DF2 single point, with a search for lower electronic states, 2 runs (135 to 141 atoms): 60 to 97 s each on 16 vCPUs (AMD EPYC).", "optB88-vdW single point, with a search for lower electronic states, 2 runs (135 to 141 atoms): 39 to 158 s each on 16 vCPUs (AMD EPYC, Intel Xeon).", "HSE06-D3(BJ) single point, with a search for lower electronic states, 2 runs (135 to 141 atoms): 15 s each on one H100.", "rev-vdW-DF2 single point of a molecule in the DFT code, with a search for lower electronic states, 4 runs (2 to 12 atoms): 15 to 33 s each on 8 vCPUs (AMD EPYC).", "optB88-vdW single point of a molecule in the DFT code, with a search for lower electronic states, 4 runs (2 to 12 atoms): 11 to 31 s each on 8 vCPUs (AMD EPYC).", "HSE06-D3(BJ) single point of a molecule in the DFT code, with a search for lower electronic states, 2 runs (2 to 5 atoms): 14 to 23 s each on 8 vCPUs (AMD EPYC).", "HSE06-D3(BJ) single point of a molecule in the DFT code, with a search for lower electronic states, 2 runs (12 atoms): 11 to 12 s each on one H100.", "rev-vdW-DF2 single points on 7 structures in the DFT code, with a search for lower electronic states, 2 runs (140 to 146 atoms): 286 to 289 s each on 16 vCPUs (AMD EPYC).", "optB88-vdW single points on 7 structures in the DFT code, with a search for lower electronic states, 2 runs (140 to 146 atoms): 295 to 1,002 s each on 16 vCPUs (AMD EPYC, Intel Xeon).", "HSE06-D3(BJ) single points on 7 structures in the DFT code, with a search for lower electronic states, 2 runs (140 to 146 atoms): 101 to 103 s each on one H100.", "r²SCAN+rVV10 force constants by finite differences in the DFT code, 6 runs (135 to 146 atoms): 154 to 1,364 s each on 16 vCPUs (AMD EPYC, Intel Xeon).", "r²SCAN+rVV10 force constants by finite differences in the DFT code (5 atoms): 143 s on 8 vCPUs (AMD EPYC).", "ωB97M-V single point, with a search for lower electronic states (135 atoms): 24 s on one H100.", "ωB97M-V single point of a molecule in the DFT code, with a search for lower electronic states, 2 runs (2 to 5 atoms): 35 to 38 s each on 8 vCPUs (AMD EPYC).", "ωB97M-V single point of a molecule in the DFT code, with a search for lower electronic states (12 atoms): 16 s on one H100.", "ωB97M-V single points on 7 structures in the DFT code, with a search for lower electronic states (140 atoms): 176 s on one H100."]}